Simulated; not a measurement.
{"formula": "RbK2PaF8", "space_group": "I-4m2", "property": "orbital make-up of the electronic states", "method": {"name": "r²SCAN, with Löwdin's projections of the states", "program": "our DFT code", "known_error": "In our tests on 61 crystals, our DFT code and VASP agreed within 0.05 eV on a centre and 1 point on a share nine times in ten, but another choice of orbitals often changes a share by 10 to 60% of itself, and typically moves a centre by 0.1 eV, or by 0.3 for an early metal's d and 0.7 for a metal's p."}, "notes": ["Our DFT code projects the states on free atoms' orbitals, made orthogonal by Löwdin's method, and our own script averages over energy, so counts and shares are approximate.", "A shell's centre is the mean energy of the middle 80% of its filled states, over all its element's atoms, and its marks are the means around their 10% and 90% points. Its count includes its share of the bonds, so a formally empty shell has one too.", "What a shell has below the lowest energy that is counted, as in the 2s bands of N, O and F, is left out, so its count can be short.", "Energies are from the valence-band top, and states are counted down to −12 eV, or −17 for Rb 4p and K 3p. A shell may have gaps between its marks, so its centre is a mean and needn't be a level. Weight in a distant band can pull a mark far out, and the centre too.", "In reality the 5f states of Pa are much changed by spin–orbit coupling and by correlation, which are left out, so their figures are only a rough guide.", "The shares of the highest filled and the lowest empty state are means over any states that are degenerate with them. Those within 0.3 eV can differ, since a flatter band nearby can outweigh that state.", "The rest of the states lies in shells that aren't named, such as most elements' outer s, or in no orbital, as between the atoms. Most metals' empty p shells aren't projected on, so their neighbours' counts and shares take in part of that weight.", "The d shell of Pa is wide enough to take in part of the neighbours' states, so its weight in the filled states can be too high.", "These states are calculated without spin–orbit coupling, which would split Rb 4p.", "The remaining notes are on the crystal's structure and ground state.", "Few compounds of Pa have been made, so a missing competing phase is likelier than usual.", "Where empty 5f levels set the gap, that in r²SCAN can be far narrower than a hybrid functional's, and we haven't tested it against measurement.", "With spin–orbit coupling a gap in r²SCAN is usually too narrow, so it needn't be nearer the real one than the gap without."], "structure": {"cell": {"a": 5.965, "c": 12.114}, "sites": [["Rb", "2a", 0, 0, 0], ["K", "2b", 0, 0, 0.5], ["K", "2c", 0, 0.5, 0.25], ["Pa", "2d", 0, 0.5, 0.75], ["F", "16j", 0.212, 0.2828, 0.6445]], "relaxed_in": "r²SCAN", "starting_structure": "a calculated one from the Alexandria database"}, "values": {"filled_shells": {"Rb 4p": {"electrons_per_atom": 6.0, "centre_eV": -6.31, "lower_mark_eV": -6.3, "upper_mark_eV": -5.6}, "K 3p": {"electrons_per_atom": 6.0, "centre_eV": -9.2, "lower_mark_eV": -9.3, "upper_mark_eV": -9.1}, "Pa 6d": {"electrons_per_atom": 1.3, "centre_eV": -2.42, "lower_mark_eV": -2.6, "upper_mark_eV": -2.2}, "Pa 5f": {"electrons_per_atom": 1.3, "centre_eV": -1.39, "lower_mark_eV": -1.9, "upper_mark_eV": -0.6}, "F 2p": {"electrons_per_atom": 5.5, "centre_eV": -1.18, "lower_mark_eV": -2.5, "upper_mark_eV": -0.2}}, "shares_within_0.3_eV_of_the_valence_band_top_percent": {"F 2p": 99, "the rest": 1}, "shares_within_0.3_eV_of_the_conduction_band_bottom_percent": {"Pa 5f": 90, "F 2p": 8, "the rest": 2}, "shares_of_the_highest_filled_state_percent": {"F 2p": 100}, "shares_of_the_lowest_empty_state_percent": {"Pa 5f": 91, "F 2p": 7, "the rest": 3}}, "ground_state": {"method": "r²SCAN", "program": "our DFT code", "energy_above_hull_meV_per_atom": 6, "magnetic_order": "none"}, "notes_on_the_results": {"notes": ["The highest energy at which Rb 4p holds most of the states is −6.20 eV, and the next band begins 3.60 eV above that. The highest energy at which K 3p holds most of the states is −9.10 eV, and the next band begins 2.75 eV above that."]}, "run_times": {"this_property": ["Our DFT code, r²SCAN single point with density of states (12 atoms, 5×5×5 k-mesh, 11×11×11 k-mesh for the density of states): 42 s on 16 vCPUs (Intel Xeon)."]}}